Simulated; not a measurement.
{"formula": "FrRb4Au5", "space_group": "P4/mmm", "property": "spin–orbit splittings at the band edges", "method": {"name": "r²SCAN with spin–orbit coupling", "program": "dft", "known_error": "In our tests on 11 semiconductors with no atom heavier than tellurium, r²SCAN's split-off energies were typically 5% under the measured ones (in Carrier and Wei, arXiv:cond-mat/0403409), while its gaps are usually too narrow, and its spin splittings have had only one test against measurement (Sakano et al., arXiv:1205.3005)."}, "notes": ["The bands, and so the gap, were made self-consistent with spin–orbit coupling, with no atom moved.", "The crystal has an inversion, which with time reversal keeps every level twofold, so no band's spins are split.", "The remaining notes are on the crystal's structure and ground state.", "Nearly all the compounds of Fr from which the hull is built are copies of like elements' compounds, so a missing competing phase is likelier than usual.", "In an intermetallic compound, boride, carbide or silicide of a transition metal, the gap in r²SCAN can be too wide as well as too narrow."], "structure": {"cell": {"a": 4.152, "c": 20.67}, "sites": [["Fr", "1a", 0, 0, 0], ["Rb", "2g", 0, 0, 0.2065], ["Rb", "2g", 0, 0, 0.402], ["Au", "1d", 0.5, 0.5, 0.5], ["Au", "2h", 0.5, 0.5, 0.111], ["Au", "2h", 0.5, 0.5, 0.3039]], "relaxed_in": "r²SCAN", "starting_structure": "a guess, made by putting other elements into another crystal's structure, with its cell estimated from like compounds, by learned potentials and a fit to DFT's volumes"}, "values": {"r²SCAN_gap_without_the_coupling_eV": 0.66, "r²SCAN_gap_with_the_coupling_eV": 0.63, "valence_top_at": "A", "conduction_bottom_at": "X", "valence_spin_splitting_meV": 0, "valence_spin_splitting_coefficient_α_eV_Å": 0, "conduction_spin_splitting_meV": 0, "conduction_spin_splitting_coefficient_α_eV_Å": 0}, "ground_state": {"method": "r²SCAN", "program": "dft", "energy_above_hull_meV_per_atom": 23, "magnetic_order": "none"}, "notes_on_the_results": {"notes": ["Without the coupling, neither edge is a threefold level that lies clear of the other bands, so no split-off energy is given."]}, "run_times": {"this_property": ["r²SCAN+SOC single point with band energies (10 atoms, 50 k-points, with a search for the band edges over many further k-points): 3.9 min on 16 vCPUs (Intel Xeon)."]}}